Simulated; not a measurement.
{"formula": "Cs2PbZnBr6", "space_group": "Fm-3m", "property": "electric field gradients and quadrupole couplings", "method": {"name": "r²SCAN+rVV10", "program": "dft", "known_error": "In our tests on 74 crystals, 83 quadrupole couplings of various elements lay typically 10% from the measured ones, and within 25% four times in five, though small ones can be far off."}, "notes": ["The gradients are for atoms at rest. Vzz is the tensor's principal value of largest size. A coupling is the size of eQVzz/h, for the isotope's tabulated quadrupole moment Q (Stone, IAEA, INDC(NDS)-0833, 2021).", "Spin–orbit coupling is left out, which can move the gradients at and beside Pb. In our tests it moved some heavy elements' by next to nothing, and Bi's in Bi₂Se₃ by over half.", "The remaining notes are on the crystal's structure and ground state.", "Without spin–orbit coupling, the gap in r²SCAN+rVV10 of a halide of Tl or Pb is typically about 10% too narrow.", "With spin–orbit coupling a gap in r²SCAN+rVV10 is usually too narrow, so it needn't be nearer the real one than the gap without."], "values": {"sites": {"Cs": {"Vzz_1e21_V_per_m2": 0.0}, "Pb": {"Vzz_1e21_V_per_m2": 0.0}, "Zn": {"Vzz_1e21_V_per_m2": 0.0}, "Br": {"Vzz_1e21_V_per_m2": 25.1, "asymmetry": 0.0, "Vzz_axis": "along ⟨100⟩ (towards a neighbouring Zn)", "isotope": "79Br", "quadrupole_coupling_size_MHz": 187, "highest_NQR_line_MHz": 93.5}}}, "structure": {"cell": {"a": 11.102}, "sites": [["Cs", "8c", 0.25, 0.25, 0.25], ["Pb", "4a", 0, 0, 0], ["Zn", "4b", 0.5, 0.5, 0.5], ["Br", "24e", 0.2656, 0, 0]], "relaxed_in": "r²SCAN+rVV10", "starting_structure": "a calculated one from the Alexandria database"}, "ground_state": {"method": "r²SCAN+rVV10", "program": "dft", "energy_above_hull_meV_per_atom": 48, "magnetic_order": "none"}, "notes_on_the_results": {"notes": ["Among the atoms of Br, Vzz lies along 3 different directions.", "By Löwdin's projections, Br's p orbital along the axis of Vzz holds 1.71 electrons, and the two across it 1.89 each on average. These counts move charge from anions to cations, so they compare only between sites with like neighbours, and to about 0.03 electron. In our tests an imbalance of under 0.2 electron followed the gradient poorly."]}, "run_times": {"this_property": ["r²SCAN+rVV10 single point with electric field gradients (10 atoms, 5×5×5 k-mesh): 9 s on 4 vCPUs (AMD EPYC).", "r²SCAN+rVV10 single point (10 atoms, 5×5×5 k-mesh): 9 s on 4 vCPUs (AMD EPYC).", "Together these used 72 vCPU-seconds."]}}